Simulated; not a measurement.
{"formula": "MnWO4", "space_group": "C2/c", "property": "altermagnetism and spin splitting", "method": {"name": "r²SCAN+U (U = 1.7 eV on Mn and 3 eV on W)", "program": "dft", "known_error": "Its classing of a given order agreed with a second analysis for all 137 antiferromagnets in our tests, so it is as sure as the calculated order and structure."}, "notes": ["These values belong to the calculated collinear order, which may well not be the real one, and another order would have others.", "In the calculated order, spins are opposed in half of the Mn–Mn pairs at 3.78 Å and in all at 4.93 Å. The real crystal's pattern can be another.", "The values leave out spin–orbit coupling.", "The remaining notes are on the crystal's structure and ground state.", "In our tests on oxides of divalent Mn or Ni, the gap in r²SCAN with a U was mostly too narrow, by up to 1.8 eV.", "r²SCAN+U can choose the wrong magnetic order, or give one to a crystal that really has none."], "caution": "The crystal's structure or ground state is in some doubt; see the notes after the results.", "structure": {"cell": {"a": 11, "b": 5.729, "c": 4.93, "beta": 113.23}, "sites": [["Mn", "4c", 0.25, 0.25, 0], ["W", "4e", 0, 0.1915, 0.25], ["O", "8f", 0.1017, 0.0973, 0.6478], ["O", "8f", 0.1228, 0.3764, 0.2141]], "relaxed_in": "r²SCAN+U (U = 1.7 eV on Mn and 3 eV on W)", "starting_structure": "a calculated one from the Open Quantum Materials Database"}, "values": {"is_altermagnet": false, "largest_spin_moment_within_a_sphere_μB": 4.13, "best_other_order_less_best_altermagnet_meV_per_magnetic_atom": -2.2}, "measured": ["Measured on MnWO4 (P2/c): ordered moment 4.6 μB (for Mn, at a low temperature, by neutron powder diffraction, on a polycrystal)."], "ground_state": {"method": "r²SCAN+U", "program": "dft", "energy_above_hull_meV_per_atom": 66, "magnetic_order": "antiferromagnetic"}, "notes_on_the_results": {"notes": ["It isn't an altermagnet, since a translation takes one spin's atoms to the other's, which makes the two spins' bands the same at every k-point. Of the orders that were searched, the best altermagnet lies 2.2 meV per Mn higher. That compares the best order of each sort on the structure and k-points of the search's rougher runs, and so leaves out what each gains by relaxing.", "The remaining notes are on the crystal's structure and ground state.", "The crystal lies 66 meV per atom above another structure of this formula, a measured one (COD 9013908) in space group P2/c."]}}